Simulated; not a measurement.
{"formula": "Ba2SeS", "space_group": "R-3m", "property": "point defect", "of": {"defect": "N on Se's site"}, "method": {"name": "HSE06 supercell at one k-point, with the atoms held where r²SCAN+rVV10 left them after a search in PBEsol, and corrected for its size", "program": "VASP 6.6.1, with our DFT code for the band gap and the permittivities, and pydefect 0.10.1 for the correction"}, "notes": ["Charges from +1 to −1 were calculated, in a supercell of 48 atoms whose images lie 12.2 Å apart. There, at one mean-value k-point, away from Γ, VASP relaxed eleven defect structures with PBEsol, and then, with r²SCAN+rVV10, the best at each charge that the defect held. A relaxation stops, often at its first step in the second functional, once it is predicted to gain under 4 meV more in the first or 8 meV in the second, and that gain is counted. One that runs out of steps may have up to 50 meV left. The size correction (after Kumagai and Oba) uses a static permittivity of 12.3 to 12.4 by axis.", "Each charge's spin was chosen at a k-point that splits degenerate levels, and in PBEsol unless another came close there, so a higher one may be the true one. Only the nearest neighbours are listed, so longer bonds may be left out.", "The remaining notes are on the crystal's structure and ground state.", "The gap in r²SCAN+rVV10 is typically 20 to 30% too narrow, by our tests."], "caution": "Some of these results are doubtful; see the notes after them.", "values": {"host_band_gap_eV": 2.9, "stable_charges": [1, 0, -1], "transition_levels": [{"charges": "+1/0", "above_valence_band_eV": 1.07, "below_conduction_band_eV": 1.84}, {"charges": "0/-1", "above_valence_band_eV": 1.9, "below_conduction_band_eV": 1.0}]}, "structure": {"cell": {"a": 4.595, "c": 22.526}, "sites": [["Ba", "6c", 0, 0, 0.2473], ["Se", "3a", 0, 0, 0], ["S", "3b", 0, 0, 0.5]], "relaxed_in": "r²SCAN+rVV10", "starting_structure": "a calculated one from the Alexandria database"}, "ground_state": {"method": "r²SCAN+rVV10", "program": "our DFT code", "energy_above_hull_meV_per_atom": 4, "magnetic_order": "none"}, "notes_on_the_results": {"notes": ["VASP then ran HSE06 on three of the defect's structures and on the perfect cell, with the atoms held. Those are the states that were stable in r²SCAN or might become so, and the hybrid hasn't tested any other charge. The valence-band top is the perfect cell's highest level, moved by r²SCAN's step from its k-point to the true top, and the gap of 2.9 eV is HSE06's by our DFT code.", "As the Fermi level rises through the gap, the defect's charge goes from +1 to 0, then −1. (+1/0) lies 1.07 eV above the valence-band top and 1.84 eV below the conduction-band bottom. (0/−1) lies 1.90 eV above the valence-band top and 1.00 eV below the conduction-band bottom.", "Counting from the valence-band top, the study from r²SCAN+rVV10's energies, in the same gap, has (+1/0) at 0.86 eV; (0/−1) at 1.81 eV.", "At a charge of −1, it has 6 Ba at 2.93 to 2.99 Å, where Se had 6 Ba at 3.29 Å. At a charge of 0, with one unpaired electron and 95% of the atoms' spin on one N, it has 6 Ba at 2.97 to 3.29 Å, where Se had 6 Ba at 3.29 Å. At a charge of +1, with two unpaired electrons and 96% of the atoms' spin on one N, it has 6 Ba at 3.25 to 3.31 Å, where Se had 6 Ba at 3.29 Å.", "HSE06 often makes so wide a gap too narrow, by a few tenths of an eV or, in the widest, by over 2 eV, so levels may lie further from one edge or both than is given, and one just inside the true gap may be missed."], "on_the_method": {"known_error": "Only two deep acceptors' levels were checked, which were 0.06 and 0.13 eV deeper than measured."}}, "run_times": {"this_property": ["Our DFT code, r²SCAN single point, 2 runs (4 atoms): 4 s (64 k-points) and 5 s (256 k-points) on 4 vCPUs (AMD EPYC).", "Our DFT code, r²SCAN single point with band energies, 2 runs (4 atoms, 64 k-points): 5 s (bands at 9 k-points) and 6 s (bands at 48 k-points) on 4 vCPUs (AMD EPYC).", "Our DFT code, HSE06 single point (4 atoms, 64 k-points): 10 s on 16 vCPUs (Intel Xeon).", "Our DFT code, r²SCAN single point with band energies (4 atoms, 196 k-points, bands at 4 k-points): 10 s on 4 vCPUs (Intel Xeon).", "Our DFT code, r²SCAN DFPT Γ-point phonons, permittivity and Born charges with their ground state (4 atoms, 108 k-points, further k-points of its own for the field's response): 57 s on 4 vCPUs (Intel Xeon).", "pydefect, finite-size charge corrections, 12 runs: 2 to 3 s each on 4 vCPUs (AMD EPYC), summing to 26 s.", "Its runs, timed or not, include those on the perfect crystal, and the semilocal search for the defect's structures."]}}